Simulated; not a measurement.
{"formula": "MnCr2GeSe6", "space_group": "R3", "property": "magnetic ground state among collinear orders", "method": {"name": "r²SCAN", "program": "dft", "known_error": "On insulators without a U in our tests, it told rightly whether a magnet has a net moment or is an antiferromagnet in 124 of 135, missed measured ordered moments by 0.4 μB on average, and gave an order to 9 of 22 that really have none. Its competing phases and elements may have used any of our builds. Put on one zero, their energies agreed within 0.13 meV per atom in nine of ten, but about one magnetic run in fifty ended in another state."}, "notes": ["The moments are spins alone, and a site's is that within a sphere whose radius is about 0.4 of its atom's shortest bond.", "A label such as Cr1 counts that element's sites, in the structure's order."], "caution": "Some of these results are doubtful; see the notes after them.", "values": {"magnetic_order": "antiferromagnetic", "kind_of_order_is_decided_in_this_method": false, "net_moment_μB_per_formula_unit": 0.0, "site_moments_μB": {"Mn": [4.15, -4.15], "Cr1": [2.88, -2.88], "Cr2": [2.93, -2.93], "Se1": [0.09, -0.09]}, "list_of_orders": [{"order": "parallel spins", "energy_meV_per_magnetic_atom": 0}, {"order": "the ground state's order (spins opposed in all of the Cr1–Mn pairs at 3.37 Å, none of the Cr2–Mn pairs at 3.76 Å, none of the Cr1–Mn pairs at 4.44 Å, none of the Cr1–Cr2 pairs at 4.69 Å and all at 4.76 Å)", "energy_meV_per_magnetic_atom": 22}, {"order": "spins opposed in none of the Cr1–Mn pairs at 3.37 Å, 1/3 of the Cr2–Mn pairs at 3.76 Å, 2/3 of the Cr1–Mn pairs at 4.44 Å, 1/3 of the Cr1–Cr2 pairs at 4.69 Å and 1/3 at 4.76 Å", "energy_meV_per_magnetic_atom": 28}, {"order": "Cr opposed to Mn (spins opposed in all of the Cr1–Mn pairs at 3.37 Å, all of the Cr2–Mn pairs at 3.76 Å, all of the Cr1–Mn pairs at 4.44 Å, none of the Cr1–Cr2 pairs at 4.69 Å and none at 4.76 Å)", "energy_meV_per_magnetic_atom": 50}]}, "structure": {"cell": {"a": 6.452, "c": 17.436}, "sites": [["Mn", "3a", 0, 0, 0], ["Cr", "3a", 0, 0, 0.1937], ["Cr", "3a", 0, 0, 0.6927], ["Ge", "3a", 0, 0, 0.5009], ["Se", "9b", 0.032, 0.6782, 0.2659], ["Se", "9b", 0.0277, 0.3552, 0.7666]], "relaxed_in": "r²SCAN", "starting_structure": "a calculated one from the Alexandria database"}, "ground_state": {"method": "r²SCAN", "program": "dft", "energy_above_hull_meV_per_atom": 125}, "notes_on_the_results": {"notes": ["The lowest orders lie so close that the rougher and the final runs rank them differently, so the kind of order isn't decided.", "By their coarse meshes of k-points, the list's energies can be several meV off.", "Spins are opposed in all of the Cr1–Mn pairs at 3.38 Å and in none of the Cr2–Mn pairs at 3.75 Å. The spins form (001) layers 2.7 to 3.2 Å apart, two up and two down.", "This is the lowest state found from 17 collinear starts. The list's distances and energies, per Mn or Cr atom, are from rougher runs with fewer k-points, on the structure relaxed from parallel spins. With the two compared states relaxed and with the full k-points, this state lies 1.7 meV per Mn or Cr atom below parallel spins. The list leaves out further states, from +35 up.", "This order ends lower than in the list, after a relaxation that shifts atoms by up to 0.07 Å.", "Calculated moments can open a gap as narrow as this crystal's in one that is really a metal, as r²SCAN's do in TaSe₂, though a real gap may also be wider."]}}